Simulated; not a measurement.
{"formula": "Ta2Mn3Ir", "space_group": "R-3m", "property": "magnetic ground state among collinear orders", "method": {"name": "r²SCAN", "program": "dft", "known_error": "On metals of V to Ni other than oxides and halides in our tests, it told rightly whether a magnet has a net moment or is an antiferromagnet in 82 of 96, made strong magnets' net moments 14% too large on average, and gave moments to 13 of 22 that have no magnetic order. Its competing phases and elements may have used any of our builds. Put on one zero, their energies agreed within 0.13 meV per atom in nine of ten, but about one magnetic run in fifty ended in another state."}, "notes": ["The moments are spins alone, and a site's is that within a sphere whose radius is about 0.4 of its atom's shortest bond.", "The values with spin–orbit coupling rest on a further run, with no atom moved and the spins started along c. All the others leave it out.", "Plain r²SCAN's moments in the antiferromagnetic metals that we tested were about right where the measured ones are large, but 1 to 2 μB too high where those are about 2 μB or less. Plain r²SCAN also gives moments, small or large, to many metals that have no magnetic order."], "caution": "Some of these results are doubtful; see the notes after them.", "values": {"magnetic_order": "antiferromagnetic", "kind_of_order_is_decided_in_this_method": true, "net_moment_μB_per_formula_unit": 0.0, "site_moments_μB": {"Mn": [2.94, -2.94]}, "with_spin_orbit": {"sizes_of_spin_moments_μB": {"Mn": 2.94}}, "without_it_on_the_same_k_points": {"sizes_of_spin_moments_μB": {"Mn": 2.94}}, "list_of_orders": [{"order": "spins opposed in 2/3 of the Mn–Mn pairs at 2.49 Å, 2/3 at 4.32 Å and 2/3 at 4.34 Å", "energy_meV_per_magnetic_atom": -39}, {"order": "the ground state's order (spins opposed in 2/3 of the Mn–Mn pairs at 2.49 Å, 1/3 at 4.32 Å and 2/3 at 4.34 Å)", "energy_meV_per_magnetic_atom": -21}, {"order": "spins opposed in none of the Mn–Mn pairs at 2.49 Å, none at 4.32 Å and all at 4.34 Å", "energy_meV_per_magnetic_atom": -7.4}, {"order": "spins opposed in 1/3 of the Mn–Mn pairs at 2.49 Å, 2/3 at 4.32 Å and 1/3 at 4.34 Å", "energy_meV_per_magnetic_atom": -6.3}, {"order": "parallel spins", "energy_meV_per_magnetic_atom": 0}]}, "structure": {"cell": {"a": 4.953, "c": 12.506}, "sites": [["Ta", "6c", 0, 0, 0.3764], ["Mn", "9d", 0.5, 0, 0.5], ["Ir", "3a", 0, 0, 0]], "relaxed_in": "r²SCAN", "starting_structure": "a calculated one, made by putting other elements into a structure from the Materials Project or the Crystallography Open Database and relaxing it with the learned potential PET-OMat"}, "ground_state": {"method": "r²SCAN", "program": "dft", "energy_above_hull_meV_per_atom": 28}, "notes_on_the_results": {"notes": ["By their coarse meshes of k-points, the list's energies can be several meV off.", "Spins are opposed in 2/3 of the Mn–Mn pairs at 2.48 Å.", "This is the lowest state found from nine collinear starts. The list's distances and energies, per Mn, are from rougher runs with fewer k-points, on the structure relaxed from parallel spins. With the two compared states relaxed and with the full k-points, this state lies 63 meV per Mn below parallel spins. The order that is lowest in the list ends 9.7 meV per Mn above this one. The list leaves out further states, from −5.4 up.", "By our own fit to the orders' energies, the couplings compete. So a non-collinear order, which this search leaves out, may be lower.", "In its magnetic order, a distortion strains the crystal by up to 0.6% and shifts atoms by up to 0.07 Å, which is averaged out in the structure that is given."]}}